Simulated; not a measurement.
{"formula": "K2TiF5", "space_group": "Pnma", "property": "orbital make-up of the electronic states", "method": {"name": "r²SCAN+U (U = 1.4 eV on Ti), with Löwdin's projections of the states", "program": "our DFT code", "known_error": "In our tests on eleven compounds of Cr to Ni, VASP's U, which acts on other orbitals than our DFT code's, gave the d states 1 to 9 points more of the valence edge, in one made the lowest empty state another band's, and moved the d states' centre up by up to 0.4 eV and the anion's p down by up to 0.6 in the five where those were compared, while another choice of orbitals often changes a share by 10 to 60% of itself."}, "notes": ["Our DFT code projects the states on free atoms' orbitals, made orthogonal by Löwdin's method, and our own script averages over energy, so counts and shares are approximate.", "A shell's centre is the mean energy of the middle 80% of its filled states, over all its element's atoms, and its marks are the means around their 10% and 90% points. Its count includes its share of the bonds, so a formally empty shell has one too.", "What a shell has below the lowest energy that is counted, as in the 2s bands of N, O and F, is left out, so its count can be short.", "Energies are from the valence-band top, and states are counted down to −12 eV, or −17 for K 3p. A shell may have gaps between its marks, so its centre is a mean and needn't be a level. Weight in a distant band can pull a mark far out, and the centre too.", "The U lowers the filled states of the shell that it acts on and raises the empty ones, so these figures depend on its size.", "The shares of the highest filled and the lowest empty state are means over any states that are degenerate with them. Those within 0.3 eV can differ, since a flatter band nearby can outweigh that state.", "The rest of the states lies in shells that aren't named, such as most elements' outer s, or in no orbital, as between the atoms. Most metals' empty p shells aren't projected on, so their neighbours' counts and shares take in part of that weight.", "The remaining notes are on the crystal's structure and ground state.", "In our tests on five chlorides and bromides, the gap in r²SCAN with a U was up to 1.5 eV too narrow. We have tested no fluoride, whose gap may be several eV too narrow.", "r²SCAN+U can choose the wrong magnetic order, or give one to a crystal that really has none.", "A U can give moments to a compound with one d electron that really has none, as it does the metal SrVO₃, and VO₂, whose ions really pair."], "caution": "The crystal's structure or ground state is in some doubt; see the notes after the results.", "values": {"filled_shells": {"K 3p": {"electrons_per_atom": 6.0, "centre_eV": -13.86, "lower_mark_eV": -14.3, "upper_mark_eV": -13.7}, "Ti 3d": {"electrons_per_atom": 2.0, "centre_eV": -3.68, "lower_mark_eV": -7.0, "upper_mark_eV": 0.0}, "F 2p": {"electrons_per_atom": 5.7, "centre_eV": -5.58, "lower_mark_eV": -6.9, "upper_mark_eV": -4.6}}, "shares_within_0.3_eV_of_the_valence_band_top_percent": {"Ti 3d": 84, "F 2p": 14, "the rest": 2}, "shares_within_0.3_eV_of_the_conduction_band_bottom_percent": {"Ti 3d": 88, "F 2p": 10, "the rest": 2}, "shares_of_the_highest_filled_state_percent": {"Ti 3d": 82, "F 2p": 16, "the rest": 2}, "shares_of_the_lowest_empty_state_percent": {"Ti 3d": 91, "F 2p": 8, "the rest": 1}, "other_spins_edge_below_the_valence_band_top_eV": 4.42, "other_spins_edge_above_the_conduction_band_bottom_eV": 0.65, "top_and_bottom_have_opposite_spins": false}, "structure": {"cell": {"a": 5.969, "b": 7.561, "c": 10.755}, "sites": [["K", "4c", 0.0146, 0.25, 0.3598], ["K", "4c", 0.418, 0.25, 0.7963], ["Ti", "4a", 0, 0, 0], ["F", "4c", 0.1253, 0.25, 0.9893], ["F", "8d", 0.1239, 0.5285, 0.8283], ["F", "8d", 0.2175, 0.0668, 0.5692]], "relaxed_in": "r²SCAN+U (U = 1.4 eV on Ti)", "starting_structure": "a calculated one from the Materials Project"}, "ground_state": {"method": "r²SCAN+U", "program": "our DFT code", "energy_above_hull_meV_per_atom": 10, "magnetic_order": "ferromagnetic", "kind_of_order_is_decided_in_this_method": false}, "notes_on_the_results": {"notes": ["The highest energy at which K 3p holds most of the states is −13.59 eV, and the next band begins 5.65 eV above that.", "The remaining notes are on the crystal's structure and ground state.", "The magnetic order is undecided, since the lowest states are too close to rank with confidence.", "The electrons with a U may settle in several states, and this is the lowest that a search found in this cell."]}, "run_times": {"this_property": ["Our DFT code, r²SCAN+U single point with density of states (32 atoms, 60 k-points, 480-point k-mesh for the density of states, spin-polarised): 2.6 min on 16 vCPUs (AMD EPYC)."]}}